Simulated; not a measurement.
{"material": "amorphous SiO₂/largely crystalline HfO₂ with an oxide layer of 75% Na and 25% Ta", "family": "dipole layers between amorphous silica and largely crystalline hafnia", "design": {"dopant": "Na", "codopant": "Ta", "share": 25}, "added_cations_1e14_per_cm2": {"Na": 5.44, "Ta": 1.81}, "method": "Learned potentials made this structure. NEP89 quenched the two films, and PET-MAD relaxed them, and then, with every mass set to 25 u, melted the middle of the stack at 5000 K, held it at 3200 K for 4.5 ps, cooled it to 1400 K in 9 ps and then to 100 K, and relaxed it. r²SCAN at 500 eV (PAW, Γ point, dipole correction) then relaxed it for up to 12 steps, towards 0.12 eV/Å. Atoms tagged 0 stayed where the potentials put them, and those tagged 2 moved as one body. The undoped stacks' and crystalline oxides' values were calculated beforehand in the DFT code, with the same PAW files. A threshold shift is the vacuum step of a blank, which is the same stack with a layer of HfO₂, less this stack's.", "check_against_measurements": "This method missed its check: for six elements, differences between mean shifts were 0.32 V off, where 0.25 was allowed and predicting no change gives 0.44. That supports a large change's direction, and not its size. The other quantities are unchecked. No measured shift was compared for Na.", "limits": "There is no silicon channel, gate metal or fixed charge, and the layer was put at the interface by hand. The potentials have no explicit long-range electrostatics. PET-MAD's energies favour large dipoles more than r²SCAN's do, so it probably exaggerates differences between layers. The slab's free faces can set its gap. The melt's height is fixed by an assumed volume for each oxide, which the added thickness mostly repeats.", "note": "This is one small glass. Its step scatters from glass to glass by 0.6 to 1.2 V, depending on the layer, so only the mean of many is a prediction. A state's shares are as the DFT code divides it among the atoms, and another division would give other shares.", "zero_of_the_shifts": "The blank only adds HfO₂ to HfO₂, which should shift nothing, yet its vacuum step lies 0.26 ± 0.05 V from that of the stack with no layer, for an unknown cause. So the zero of these shifts is unsure by about that much, and those from the blank were mostly more negative than the measured ones.", "threshold_shift_of_all_cells_V": {"mean": -1.334, "standard_error": 0.088, "cells": 127, "mean_from_the_stack_with_no_layer": -1.066}, "r2SCAN": {"vacuum_step_hafnia_less_silica_eV": 0.447, "slab_gap_eV": 3.59, "highest_filled_state_shares": {"Si": 0.02, "O": 0.94, "Hf": 0.02, "Ta": 0.0, "Na": 0.02}, "lowest_empty_state_shares": {"Si": 0.12, "O": 0.58, "Hf": 0.08, "Ta": 0.09, "Na": 0.14}, "threshold_shift_V": -2.141, "largest_force_left_eV_per_angstrom": 0.076, "dopants": {"Na": {"effective_coordination_number": 3.81, "oxygen_bond_angstrom": 2.391, "share_of_its_oxygens_on_Si": 0.68, "share_of_its_oxygens_on_Hf": 0.64}, "Ta": {"effective_coordination_number": 4.77, "oxygen_bond_angstrom": 1.925, "share_of_its_oxygens_on_Si": 0.22, "share_of_its_oxygens_on_Hf": 0.78}}, "Si_O_Si_bridges": 38, "oxygens_on_one_Si": 20, "O_O_bonds": 0}, "structure_from_the_learned_potentials": {"cell_angstrom": [10.5, 10.5, 29.0], "elements": "Si O O O O O Si O O O O O Si Si O Si O O O Si O O O Si O Si Si Si O O Si Si O Si Si Si O O O Si Si O Si O O Si O O O O O Si O Si O O O O Si O Si O Si O O O O O O O O O O O O O O O Hf Hf O O O O O Hf Hf Hf Hf O O O O O O O Hf O Hf Hf O Hf O Hf Hf O O O O O Hf O O O O O O Hf O O O Hf O O Hf Hf O Hf O O Hf O Hf Hf O Hf O O O O O O Hf Hf Ta O O O O Na Na Na Na Na Ta O O Na O O", "tags": "1101111100111111100001001000011101100010000010000010101010100010111001111112221212212121112122112122222122211121121221121211111222122122111222111111111111111111", "positions_angstrom": [[0.124, 3.13, 11.328], [2.581, 5.97, 10.921], [5.498, 1.942, 8.012], [7.618, 4.956, 11.737], [10.419, 1.816, 10.367], [3.476, 8.249, 9.935], [2.58, 6.932, 9.627], [1.458, 1.219, 16.458], [8.62, 5.064, 6.912], [3.021, 6.167, 8.218], [2.728, 0.108, 12.163], [9.88, 4.422, 10.742], [4.801, 8.79, 10.745], [2.985, 0.768, 15.964], [3.041, 4.562, 13.31], [8.801, 2.224, 13.599], [9.371, 6.98, 11.636], [2.45, 4.68, 6.009], [6.457, 4.384, 8.241], [3.416, 8.642, 6.473], [3.221, 0.674, 7.652], [8.303, 5.955, 9.393], [1.993, 8.897, 7.269], [6.089, 3.212, 7.19], [2.558, 3.31, 17.732], [8.752, 9.887, 7.534], [2.376, 6.126, 6.703], [6.188, 8.374, 8.024], [5.011, 3.895, 6.186], [3.65, 1.706, 10.106], [2.05, 4.984, 12.113], [3.958, 0.988, 11.565], [9.232, 0.253, 6.235], [8.822, 5.655, 10.889], [1.258, 2.803, 16.957], [0.744, 7.982, 7.796], [3.233, 3.182, 8.005], [9.786, 8.64, 7.707], [1.078, 7.572, 9.344], [7.53, 5.58, 8.028], [8.826, 3.444, 6.813], [0.48, 1.343, 7.852], [0.002, 1.269, 6.292], [3.533, 9.895, 5.443], [4.574, 2.124, 12.525], [3.462, 3.5, 6.405], [7.404, 2.807, 6.342], [4.726, 8.61, 7.406], [8.807, 0.345, 8.853], [3.287, 2.171, 5.498], [5.965, 4.724, 13.636], [3.953, 1.818, 8.554], [7.812, 1.445, 12.652], [2.821, 0.724, 6.046], [10.218, 2.574, 12.77], [9.991, 2.781, 5.886], [0.088, 6.682, 15.13], [9.069, 2.975, 8.355], [7.511, 4.966, 13.393], [6.768, 6.92, 7.606], [9.789, 1.638, 8.912], [0.836, 6.633, 6.865], [4.316, 6.63, 15.812], [7.237, 9.408, 7.36], [5.087, 10.391, 11.01], [1.672, 3.557, 11.394], [3.363, 2.065, 15.097], [3.229, 7.18, 5.792], [1.272, 0.677, 5.531], [8.242, 6.3, 13.918], [5.766, 7.103, 15.439], [6.025, 8.425, 9.674], [1.541, 6.019, 16.993], [3.591, 5.488, 19.836], [8.793, 5.252, 19.876], [10.094, 5.289, 23.508], [2.037, 5.295, 23.547], [7.605, 3.547, 21.739], [2.864, 8.782, 13.439], [0.889, 0.04, 23.128], [3.076, 7.22, 14.781], [10.131, 3.539, 21.551], [2.038, 8.789, 23.547], [6.346, 6.05, 18.893], [4.838, 5.301, 23.489], [9.334, 10.266, 15.987], [3.469, 8.794, 22.013], [9.062, 3.369, 19.133], [3.852, 3.655, 19.108], [0.971, 8.432, 12.949], [4.84, 1.8, 23.491], [8.81, 8.881, 19.948], [10.131, 7.041, 21.551], [4.88, 7.046, 21.531], [3.569, 1.89, 19.963], [4.065, 7.192, 17.354], [8.722, 5.297, 22.035], [3.744, 8.783, 19.873], [8.721, 1.797, 22.035], [0.889, 7.042, 23.13], [7.607, 7.049, 21.74], [6.13, 0.049, 23.123], [4.838, 8.798, 23.487], [4.596, 3.405, 14.256], [0.89, 3.541, 23.13], [2.351, 0.041, 21.729], [4.879, 3.544, 21.535], [3.884, 5.027, 15.65], [7.463, 0.068, 16.837], [7.903, 3.212, 17.585], [6.131, 3.548, 23.122], [5.947, 0.9, 18.853], [0.884, 5.648, 13.038], [7.278, 5.299, 23.552], [0.086, 2.932, 18.047], [2.353, 3.544, 21.733], [10.094, 8.797, 23.507], [1.798, 5.397, 15.025], [2.907, 10.021, 14.935], [2.04, 1.79, 23.547], [8.991, 8.958, 14.289], [6.131, 7.049, 23.12], [0.728, 8.071, 18.88], [9.594, 10.465, 18.066], [4.692, 7.092, 19.23], [7.968, 7.032, 19.309], [8.949, 6.965, 17.553], [3.47, 1.794, 22.015], [7.281, 1.8, 23.557], [7.603, 0.05, 21.741], [6.359, 2.088, 17.115], [7.278, 8.8, 23.553], [3.469, 5.296, 22.015], [3.971, 0.134, 19.162], [2.35, 7.044, 21.728], [8.721, 8.8, 22.034], [9.394, 1.373, 14.872], [8.567, 1.604, 19.907], [8.341, 3.723, 14.04], [4.878, 0.047, 21.534], [10.098, 1.791, 23.504], [10.129, 0.037, 21.548], [0.333, 9.904, 19.508], [7.639, 10.343, 18.968], [9.835, 7.417, 13.56], [1.972, 0.143, 18.926], [4.539, 8.293, 12.272], [4.092, 0.407, 17.105], [0.371, 8.994, 16.264], [6.999, 9.932, 13.032], [5.709, 9.004, 16.623], [1.441, 1.904, 13.95], [7.138, 5.538, 16.493], [6.501, 2.801, 11.428], [0.297, 7.37, 17.193], [6.487, 8.619, 18.916], [5.299, 3.522, 17.9], [0.712, 9.849, 11.128], [6.018, 2.425, 15.251], [1.027, 3.65, 15.581]]}, "structure_after_r2SCAN": {"cell_angstrom": [10.5, 10.5, 29.0], "elements": "Si O O O O O Si O O O O O Si Si O Si O O O Si O O O Si O Si Si Si O O Si Si O Si Si Si O O O Si Si O Si O O Si O O O O O Si O Si O O O O Si O Si O Si O O O O O O O O O O O O O O O Hf Hf O O O O O Hf Hf Hf Hf O O O O O O O Hf O Hf Hf O Hf O Hf Hf O O O O O Hf O O O O O O Hf O O O Hf O O Hf Hf O Hf O O Hf O Hf Hf O Hf O O O O O O Hf Hf Ta O O O O Na Na Na Na Na Ta O O Na O O", "tags": "1101111100111111100001001000011101100010000010000010101010100010111001111112221212212121112122112122222122211121121221121211111222122122111222111111111111111111", "positions_angstrom": [[0.34, 3.178, 11.184], [2.776, 5.973, 10.862], [5.498, 1.942, 8.012], [8.032, 4.752, 11.688], [10.487, 1.828, 10.328], [3.509, 8.304, 9.933], [2.643, 6.961, 9.613], [1.788, 1.07, 16.325], [8.62, 5.064, 6.912], [3.021, 6.167, 8.218], [2.945, 0.049, 12.193], [10.216, 4.487, 10.468], [4.897, 8.768, 10.714], [3.331, 0.653, 15.84], [3.296, 4.461, 13.156], [9.105, 2.223, 13.52], [9.598, 6.94, 11.517], [2.45, 4.68, 6.009], [6.457, 4.384, 8.241], [3.416, 8.642, 6.473], [3.221, 0.674, 7.652], [8.336, 5.942, 9.377], [1.993, 8.897, 7.269], [6.089, 3.212, 7.19], [2.932, 3.129, 17.566], [8.752, 9.887, 7.534], [2.376, 6.126, 6.703], [6.188, 8.374, 8.024], [5.011, 3.895, 6.186], [3.651, 1.619, 10.086], [2.29, 4.896, 11.989], [4.12, 0.943, 11.52], [9.232, 0.253, 6.235], [9.07, 5.606, 10.777], [1.606, 2.66, 16.821], [0.744, 7.982, 7.796], [3.233, 3.182, 8.005], [9.786, 8.64, 7.707], [1.129, 7.597, 9.344], [7.53, 5.58, 8.028], [8.826, 3.444, 6.813], [0.48, 1.343, 7.852], [0.002, 1.269, 6.292], [3.533, 9.895, 5.443], [4.83, 2.089, 12.371], [3.462, 3.5, 6.405], [7.404, 2.807, 6.342], [4.726, 8.61, 7.406], [8.807, 0.345, 8.853], [3.287, 2.171, 5.498], [6.242, 4.558, 13.422], [3.953, 1.818, 8.554], [8.119, 1.482, 12.539], [2.821, 0.724, 6.046], [10.452, 2.746, 12.673], [9.991, 2.781, 5.886], [0.368, 6.545, 14.983], [9.069, 2.975, 8.355], [7.799, 4.847, 13.327], [6.768, 6.92, 7.606], [9.789, 1.638, 8.912], [0.836, 6.633, 6.865], [4.622, 6.429, 15.647], [7.237, 9.408, 7.36], [5.217, 10.359, 10.909], [1.915, 3.508, 11.201], [3.614, 1.887, 14.856], [3.229, 7.18, 5.792], [1.272, 0.677, 5.531], [8.501, 6.214, 13.799], [6.09, 6.818, 15.249], [6.083, 8.359, 9.652], [1.852, 5.864, 16.823], [3.946, 5.252, 19.636], [9.096, 5.013, 19.666], [10.438, 5.04, 23.299], [2.381, 5.045, 23.338], [7.949, 3.297, 21.53], [3.107, 8.653, 13.414], [1.233, -0.21, 22.919], [3.377, 7.034, 14.632], [10.476, 3.289, 21.342], [2.382, 8.539, 23.339], [6.689, 5.847, 18.645], [5.183, 5.051, 23.28], [9.709, 10.169, 15.83], [3.814, 8.544, 21.804], [9.371, 3.133, 18.954], [4.23, 3.411, 18.964], [1.242, 8.312, 12.849], [5.184, 1.551, 23.282], [9.173, 8.651, 19.74], [10.475, 6.791, 21.342], [5.224, 6.796, 21.322], [3.913, 1.626, 19.763], [4.39, 7.03, 17.166], [9.066, 5.047, 21.826], [4.084, 8.541, 19.679], [9.066, 1.547, 21.826], [1.234, 6.792, 22.921], [7.951, 6.799, 21.531], [6.474, -0.201, 22.914], [5.183, 8.549, 23.278], [4.862, 3.286, 14.137], [1.235, 3.291, 22.921], [2.695, -0.209, 21.521], [5.223, 3.294, 21.326], [4.165, 4.837, 15.501], [7.822, -0.131, 16.634], [8.227, 2.882, 17.412], [6.476, 3.298, 22.914], [6.333, 0.676, 18.716], [1.096, 5.515, 12.898], [7.623, 5.049, 23.343], [0.438, 2.8, 17.905], [2.698, 3.294, 21.524], [10.438, 8.548, 23.298], [2.05, 5.251, 14.871], [3.288, 9.808, 14.946], [2.385, 1.541, 23.338], [9.267, 8.872, 14.152], [6.476, 6.799, 22.911], [1.092, 7.896, 18.707], [9.978, 10.29, 17.892], [5.028, 6.861, 19.039], [8.303, 6.808, 19.135], [9.296, 6.776, 17.385], [3.815, 1.544, 21.807], [7.626, 1.55, 23.348], [7.948, -0.199, 21.532], [6.62, 1.826, 16.938], [7.623, 8.55, 23.344], [3.814, 5.046, 21.806], [4.38, -0.109, 18.988], [2.695, 6.794, 21.519], [9.066, 8.55, 21.825], [9.782, 1.273, 14.675], [8.946, 1.353, 19.721], [8.589, 3.655, 14.116], [5.222, -0.203, 21.325], [10.443, 1.541, 23.295], [10.474, -0.212, 21.339], [0.735, 9.729, 19.331], [8.02, 10.124, 18.794], [10.085, 7.313, 13.445], [2.38, -0.12, 18.673], [4.732, 8.216, 12.214], [4.522, 0.424, 16.942], [0.698, 8.844, 16.067], [7.397, 9.949, 12.928], [6.191, 8.701, 16.421], [1.6, 1.748, 13.845], [7.431, 5.216, 16.414], [6.744, 2.797, 11.377], [0.621, 7.225, 17.028], [6.827, 8.413, 18.746], [5.662, 3.321, 17.74], [1.16, 9.648, 10.941], [6.27, 2.26, 15.084], [1.339, 3.496, 15.444]]}, "run_times": ["melt and quench of 2 cells with the learned potential PET-MAD, 64 runs (160 atoms): 1,994 to 6,026 s each on 4 vCPUs (AMD EPYC, Intel Xeon).", "r²SCAN relaxation, 127 runs (160 atoms): 106 to 1,113 s each on 16 vCPUs (AMD EPYC, Intel Xeon).", "HSE06 single point, 4 runs (160 atoms): 590 to 739 s each on 16 vCPUs (AMD EPYC, Intel Xeon)."]}